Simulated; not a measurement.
{"fragment": "Ir(PF3)4", "formula": "IrP4F12", "face": "IrAl(110)", "about": "Part of a network of reactions for the thermal atomic layer deposition of IrAl on itself. The slab was cut from the crystal at rev-vdW-DF2's lattice (a = 3.006 Å), and is 6.5 Å thick, with its lowest 50% of atoms held and Al and Ir outermost. In rev-vdW-DF2 it had the lowest surface energy, by only 1 to 3%, of 8 endings of 5 low-index faces that aren't polar, each in its smallest cell, at chemical potentials midway between those of the film's equilibria with its two neighbouring solids. In rev-vdW-DF2's tests of this slab with Cl, CO and an adatom, a finer k-mesh than the energies' moved an energy of adsorption by up to 0.04 eV (2.2%), a wider cell (where the site was the same) by 0.02 eV (1.0%), and more held layers by 0.08 eV (4.1%), where the percentages are of those energies' mean size.", "method": "Plane-wave PAW DFT. rev-vdW-DF2 made the structures and vibrations, from starts that learned potentials proposed, and r²SCAN+rVV10, optB88-vdW and RPBE are single points on those structures. optB88-vdW is close kin to rev-vdW-DF2, so their agreement shows little, and RPBE has no dispersion, so it binds large fragments too weakly. A star marks what is adsorbed. Each fragment is alone in its cell on a clean face, where a film that grows is crowded and rough. Energies are electronic, with no zero-point energy unless they say so. The slab is Al56Ir56, with its lowest 56 atoms held, in a cell of 1.79 nm² by 25 Å, with a dipole correction. Its k-mesh is 2×2 shifted for structures and 2×2 shifted for energies, which are extrapolated from a Gaussian smearing of 0.2 eV. Each energy had a search for lower electronic states. rev-vdW-DF2's also tested for a magnet, and the other methods have spin only where it found one. Free molecules and solids were relaxed in rev-vdW-DF2 too, in cells and meshes of their own, and each method has one cutoff for them and the slab. Atoms count as bonded within 1.22 times the sum of their covalent radii plus 0.1 Å, and hollows of different stacking aren't told apart. Wavenumbers are with the slab held still, so by the reduced mass the stretch of a bond to one of its atoms is too low, by up to about half where that atom is much the lighter.", "search": "The learned potential PET-MAD relaxed 112 starts, which were made by docking it at random sites. It then tried 96 changes to the lowest. Another learned potential relaxed 144 more starts. DFT relaxed 3 of the proposed structures.", "known_errors": ["Against 9 binding energies of H, O and small molecules on Ru, Rh and Ir, derived from measurements, the mean absolute error was 0.33 eV (29% of the mean size) in rev-vdW-DF2, 0.49 (43%) in r²SCAN+rVV10, 0.33 (29%) in optB88-vdW and 0.29 (25%) in RPBE. In rev-vdW-DF2, all of them were too strong. RPBE's error is mostly that of NH₃ and two alkanes, which it binds too weakly or not at all. In rev-vdW-DF2, 7 differences between them of over 0.2 eV (0.61 on average) were 25% off, and 100% had the right sign. So rev-vdW-DF2 missed our pass mark (0.2 eV and 25%, with differences under 50% off and 85% right in sign). Trends between faces are barely tested. No measured case had a halogen, a precursor or a large ligand, or was on Mo or a compound.", "In all 26 whole reactions that were checked against tabulated enthalpies (of metal halides, carbonyls and RuO₄), all four methods put the way from the gaseous precursor to the film too far uphill, by a mean 1.6 to 1.9 eV a molecule (47% to 57% of the mean size). Their spread doesn't show this error, and how it's shared among the steps is unknown.", "A random 75 early fragments were searched again, about three times as hard and from another seed. In rev-vdW-DF2 that found a state over 0.1 eV lower (3% of a mean formation energy) in 6 of them, by at most 0.8 eV. The larger ones among them had had about 50 to 65 starts on PET-MAD, where later ones have 112."], "first_starts_that_became_something_else_on_PET-MAD": {"Ir(PF2)2(PF3)2* + 2 F*": 31, "Ir(PF2)3(PF3)* + 3 F*": 16, "Ir(PF2)(PF3)3* + F*": 10, "Ir(PF3)3* + PF3*": 9, "others": 31}, "formation_energy_eV": {"reaction": "Ir(solid) + 12 HF(g) + 4 PH3(g) → Ir(PF3)4* + 12 H2(g)", "rev-vdW-DF2": -8.76, "r²SCAN+rVV10": -10.16, "optB88-vdW": -9.34, "RPBE": -4.77, "range": "5.39 eV, 65% of their mean size (1.40 eV without RPBE)", "signs": "agree"}, "in_rev-vdW-DF2": {"bonded": "Ir to 2 Al and 2 Ir; P to 1 Ir (×2); F to 1 Al (×2)", "bonds_to_the_slab_Å": {"Ir1–Ir(s)": [2.83, 2.83], "Ir1–Al(s)": [3.07, 3.1], "P3–Ir(s)": [2.46], "F4–Al(s)": [2.15], "P11–Ir(s)": [2.46], "F13–Al(s)": [2.15]}, "own_bonds_Å": {"Ir1–P3": 2.32, "F2–P3": 1.6, "P3–F4": 1.68, "P3–F5": 1.63, "Ir1–P7": 2.24, "F6–P7": 1.58, "P7–F8": 1.57, "P7–F9": 1.57, "Ir1–P11": 2.33, "F10–P11": 1.6, "P11–F12": 1.63, "P11–F13": 1.68, "Ir1–P15": 2.24, "F14–P15": 1.58, "P15–F16": 1.57, "P15–F17": 1.57}, "bader_charge_e": -0.8, "bader_charges_e": {"Ir1": -0.41, "F2": -0.81, "P3": 2.16, "F4": -0.85, "F5": -0.78, "F6": -0.8, "P7": 2.46, "F8": -0.8, "F9": -0.78, "F10": -0.81, "P11": 2.16, "F12": -0.78, "F13": -0.85, "F14": -0.8, "P15": 2.46, "F16": -0.8, "F17": -0.78}, "work_function_eV": {"clean": 5.18, "with_it": 5.42}, "d_band_centre_of_the_bonded_atoms_when_clean_eV": -1.7, "largest_move_of_a_slab_atom_Å": 0.22, "wavenumbers_cm-1": "22 35 44 48 51 53 56 75 85 89 90 95 104 119 120 169 176 177 180 193 213 215 219 223 237 249 264 297 326 331 351 361 369 429 433 480 490 493 504 583 601 678 688 751 753 801 828 832 840 844 864", "structure_Å": "Ir1 0.00 0.00 2.30; F2 3.28 1.37 2.42; P3 1.70 1.58 2.31; F4 1.53 3.24 2.10; F5 1.67 1.90 3.91; F6 -2.83 1.28 3.48; P7 -1.26 1.35 3.57; F8 -1.08 2.92 3.54; F9 -1.13 1.15 5.12; F10 -3.27 -1.38 2.42; P11 -1.69 -1.60 2.30; F12 -1.66 -1.91 3.91; F13 -1.52 -3.25 2.11; F14 2.83 -1.27 3.50; P15 1.25 -1.35 3.58; F16 1.09 -2.92 3.55; F17 1.11 -1.15 5.13; Al(s) -1.24 1.72 0.09; Al(s) 1.26 -1.75 0.08; Ir(s) -1.30 -0.95 -0.03; Ir(s) 1.32 0.92 -0.03; Al(s) 1.23 3.55 0.00; Al(s) -1.22 -3.58 0.00"}, "doubts": ["Some of these results are doubtful; see the notes after them."], "notes_on_the_results": {"doubts": ["In DFT 2 of its 3 starts didn't stay whole, and the lowest of those became Ir(PF2)(PF3)2* + PF3* + F*, so this minimum may be a high and short-lived one, whose energy is no guide to how strongly the face binds it."]}, "run_times": ["a search for a fragment's poses with the learned potential PET-MAD (129 atoms): 1,090 s on 16 vCPUs (Intel Xeon).", "relaxations with a learned potential, and not DFT (129 atoms): 47 s on one shared H100.", "rev-vdW-DF2 relaxation of a slab, 4 runs (112 to 129 atoms): 81 to 1,046 s each on 16 vCPUs (AMD EPYC, Intel Xeon).", "rev-vdW-DF2 single point on a slab, with a search for lower electronic states, 3 runs (112 to 129 atoms): 57 to 543 s each on 16 vCPUs (AMD EPYC, Intel Xeon).", "r²SCAN+rVV10 single point on a slab, with a search for lower electronic states, 2 runs (112 to 129 atoms): 203 to 245 s each on 16 vCPUs (AMD EPYC).", "optB88-vdW single point on a slab, with a search for lower electronic states, 2 runs (112 to 129 atoms): 75 to 289 s each on 16 vCPUs (AMD EPYC, Intel Xeon).", "RPBE single point on a slab, with a search for lower electronic states, 2 runs (112 to 129 atoms): 50 to 183 s each on 16 vCPUs (AMD EPYC, Intel Xeon).", "rev-vdW-DF2 force constants of an adsorbate by finite differences in the DFT code, 3 runs (129 atoms): 676 to 4,174 s each on 16 vCPUs (AMD EPYC, Intel Xeon)."]}